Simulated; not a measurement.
{"property": "how strain changes a hop's barrier", "host": "cuprite Cu2O", "formula": "Cu2O", "defect": "an interstitial Ar", "symbol": "Ar_i", "method": "Plane-wave PAW DFT, in a supercell of 120 sites with one k-point away from Γ, Gaussian smearing of 0.01 eV and no symmetry, at 0 K and without vibrations, dispersion or spin–orbit coupling. The starts are the lowest form and the highest saddle of the lowest path for long-range travel that a search with elastic bands had found in r²SCAN, without strain and with an older build. r²SCAN relaxed the atoms to 0.005 eV/Å without strain, and to 0.01 at each strain of the series. The saddle, to twice those forces, came from a minimum-mode search that tested its curvature and order once but not its ends, and was mostly followed by relaxations across that mode and our own Newton steps along it. HSE06 and PBEsol each moved the atoms again, without strain. Each method has its own lattice and elastic constants, and its cutoff's middle is 570 eV in r²SCAN, 510 eV in HSE06 and 510 eV in PBEsol. Each relaxed cell was searched for lower electronic states. A strained one starts from the unstrained structure and magnetic order, so another form may come lower under strain. Dipoles come from the stress less the perfect supercell's, averaged over the defect's own symmetry.", "known_error": "This kind missed its check against measurements. The main methods missed five measured migration volumes, all small, by 93% of their mean size on average. Only one was in a host with a gap, germanium, where r²SCAN has the right sign but over twice the size. No saddle's anisotropy was checked. A migration volume can depend on the supercell's size, mostly in oxides and Ge. In r²SCAN a larger supercell changed 13 of 77 migration volumes by over 10% and 0.5 Å³, with a median of 19% among those. Ten of them were among the 32 in oxides, and two among the five in Ge.", "definitions": "Strain and stress are positive in tension. The conventional cell's a lies along x and its b in the plane of x and y, and tensors are listed as xx, yy, zz, yz, xz and xy. The elastic dipole is minus the formation energy's slope in the strain, with the atoms' chemical potentials fixed. The relaxation volume is that energy's slope in the pressure, where 1 Å³ is 6.24 meV/GPa. It's the crystal's change of volume at a fixed number of sites. An atom's listed neighbours are only its nearest, and may leave out bonds that are over about a tenth longer. The barrier is the saddle's energy over the lowest form's, which needn't lie beside it, and leaves out the defect's formation. The migration dipole is the saddle's less the mean over the lowest form's orientations, and a positive migration volume means that pressure raises the barrier. Under biaxial strain the crystal is a film on the named plane with a free face, and under uniaxial stress a bar along the named direction with free sides, both by linear elasticity. Slopes are for the printed orientation under each equivalent plane or direction. The series takes at each sign the one that lowers the energy most, as if the defect could turn, and does so for the form and the saddle separately, so it gives the easiest copy of this hop, which needn't be enough for long-range travel. The barrier's slopes hold only while a strain splits the lowest form's orientations by less than kT.", "notes": ["This charge needn't be the stable one at a given Fermi level.", "In PBEsol the saddle's structure lies level with the lowest form or below it, so there the hop's values are only differences between these two structures.", "The series changes the barrier by more than the margin at which the search met another path's top. No such rival was strained, so at the larger strains this needn't be the barrier to travel.", "The test that the saddle is of first order didn't settle.", "In r²SCAN even the far atoms around the saddle moved by a mean 0.12 Å, so its dipole probably depends on the supercell.", "The series has no value for the saddle at a biaxial strain of -2% and a biaxial strain of -1%, since its run didn't finish."], "host_crystal": {"space_group": "Pn-3m", "a_b_c_Å": {"r²SCAN": [4.247, 4.247, 4.247], "HSE06": [4.282, 4.282, 4.282], "PBEsol": [4.224, 4.224, 4.224]}, "volume_per_atom_Å3": {"r²SCAN": 12.77, "HSE06": 13.08, "PBEsol": 12.56}, "bulk_modulus_GPa": {"r²SCAN": 128, "HSE06": 114, "PBEsol": 132}, "elastic_constants_in_r²SCAN_GPa": {"C11": 140, "C12": 122, "C44": 6}, "band_gap_eV": {"r²SCAN": 0.79, "HSE06": 1.97, "PBEsol": 0.56}, "gap_under_pressure_meV_per_GPa": {"r²SCAN": 18.2, "HSE06": 23.9, "PBEsol": 18.3}}, "lowest_form": {"charge": 0, "net_spin_μB": 0, "structure_in_r²SCAN": {"point_group_within_0.1_Å": "1", "in_words": "One Ar has 2 O at 2.65 to 2.75 Å, 3 Cu at 2.69 to 2.82 Å, 1 O at 2.97 Å and 2 Cu at 3.00 to 3.12 Å, and lies 0.66 Å from a site of Cu, which in the perfect crystal has 2 neighbours at a mean 1.84 Å. One O has 4 Cu at 1.83 to 1.90 Å, and lies 0.80 Å from a site of O, which in the perfect crystal has 4 neighbours at a mean 1.84 Å. One Cu lies between the sites, with 2 O at 1.90 to 1.94 Å and 5 Cu at 2.42 to 2.52 Å. The host's other largest moves are O by 0.70 Å, Cu by 0.60 Å, Cu by 0.49 Å and Cu by 0.42 Å.", "nearest_atoms_Å": ["O -0.58 -0.81 0.82", "Cu -1.05 0.49 -0.48", "Ar 1.63 0.32 -0.35", "Cu 0.76 -1.72 1.69", "Cu -1.37 0.40 1.96", "Cu -1.29 -1.93 -0.45", "O -2.02 1.64 -1.70", "Cu -3.45 0.69 -0.79", "Cu -1.05 2.94 -0.72", "Cu -1.04 0.68 -2.99", "O 2.33 2.09 -2.19", "Cu 3.49 -1.79 -0.60", "Cu 3.49 0.53 1.77", "O 4.35 -0.55 0.50", "Cu 3.29 2.91 -0.91"]}, "Bader_charges_and_volumes_in_r²SCAN": "Ar -0.06 e and 20.7 Å³; O -1.13 e and 10.1 Å³; Cu +0.49 e and 13.1 Å³; the perfect host's Cu +0.57 e and 13.9 Å³; the perfect host's O -1.15 e and 10.5 Å³", "elastic_dipole_eV": {"r²SCAN": [17.0, 16.9, 16.7, -1.2, -0.5, 0.3], "HSE06": [18.0, 18.0, 17.6, -1.3, -1.7, 1.6], "PBEsol": [15.4, 15.4, 15.3, -1.3, -0.1, 0.0]}, "relaxation_volume_Å3": {"r²SCAN": 21.1, "HSE06": 25.1, "PBEsol": 18.7}}, "saddle": {"charge": 0, "net_spin_μB": 0, "structure_in_r²SCAN": {"point_group_within_0.1_Å": "1", "in_words": "One Ar lies between the sites, with 2 Cu at 2.42 Å, 4 O at 2.67 to 2.71 Å and 3 Cu at 2.77 to 2.83 Å. One Cu lies between the sites, with 2 O at 1.99 to 2.00 Å, 1 Cu at 2.39 Å, 1 Ar at 2.42 Å, 2 Cu at 2.59 to 2.64 Å and 1 Cu at 2.84 Å. One Cu lies between the sites, with 2 O at 1.99 to 2.00 Å, 1 Cu at 2.39 Å, 1 Ar at 2.42 Å, 2 Cu at 2.60 to 2.62 Å and 1 Cu at 2.85 Å. A site of Cu, which in the perfect crystal has 2 neighbours at a mean 1.84 Å, is empty, with 2 O at 1.95 to 1.98 Å from its middle. A site of Cu, which in the perfect crystal has 2 neighbours at a mean 1.84 Å, is empty, with 2 O at 1.91 to 1.99 Å from its middle. The host's other largest moves are Cu by 0.45 Å, Cu by 0.43 Å, O by 0.42 Å and O by 0.42 Å.", "nearest_atoms_Å": ["Cu 1.67 0.07 -1.75", "Ar 0.06 -0.06 0.04", "Cu -1.71 -0.03 1.70", "O -2.39 1.08 0.20", "O 0.22 -1.09 -2.44", "O 2.41 1.20 -0.27", "O -0.26 -1.18 2.45", "Cu 3.41 0.13 -3.39", "Cu -3.39 -0.07 3.40", "Cu 1.02 2.09 -3.24", "Cu -3.21 -2.04 1.01", "Cu -1.03 2.00 3.22", "Cu 3.18 -1.97 -1.04", "Cu 0.94 -2.26 1.46", "Cu 1.43 2.25 0.96", "Cu -0.97 -2.20 -1.49", "Cu 3.43 2.27 -1.31", "Cu -3.38 2.23 1.19"]}, "Bader_charges_and_volumes_in_r²SCAN": "Ar -0.07 e and 18.0 Å³; Cu +0.58 e and 12.0 Å³; Cu +0.58 e and 12.0 Å³", "elastic_dipole_eV": {"r²SCAN": [6.2, 2.5, 6.8, -0.2, -3.6, 0.6], "HSE06": [9.6, 6.2, 9.6, -0.2, -3.4, 0.2], "PBEsol": [4.4, 0.6, 5.0, -0.1, -3.6, 0.7]}, "relaxation_volume_Å3": {"r²SCAN": 6.5, "HSE06": 11.9, "PBEsol": 4.1}}, "hop": {"largest_moves_between_its_ends": "Ar by (0.0, -2.1, 0.0) Å, Cu by (0.6, 0.3, 0.6) Å and Cu by (-0.6, 0.3, -0.6) Å", "barrier_eV": {"r²SCAN": 0.09, "HSE06": 0.34, "PBEsol": -0.03}, "migration_dipole_eV": {"r²SCAN": [-10.6, -14.4, -10.0, -0.2, -3.6, 0.6], "HSE06": [-8.2, -11.6, -8.2, -0.2, -3.4, 0.2], "PBEsol": [-11.0, -14.7, -10.4, -0.1, -3.6, 0.7]}, "migration_volume_Å3": {"r²SCAN": -14.6, "HSE06": -13.2, "PBEsol": -14.6}, "slopes_of_the_barrier": {"meV_per_%_of_biaxial_strain": {"(0 0 1)": {"r²SCAN": 75, "HSE06": 59, "PBEsol": 75}, "(0 1 0)": {"r²SCAN": -45, "HSE06": -33, "PBEsol": -45}, "(1 0 0)": {"r²SCAN": 58, "HSE06": 59, "PBEsol": 58}}, "meV_per_%_of_strain_under_uniaxial_stress": {"[1 1 0]": {"r²SCAN": 6, "HSE06": 17, "PBEsol": -1}, "[1 0 1]": {"r²SCAN": 48, "HSE06": 34, "PBEsol": 54}, "[1 0 -1]": {"r²SCAN": -67, "HSE06": -57, "PBEsol": -67}, "[1 -1 0]": {"r²SCAN": 24, "HSE06": 23, "PBEsol": 22}, "[0 1 1]": {"r²SCAN": 15, "HSE06": 23, "PBEsol": 10}, "[0 1 -1]": {"r²SCAN": 9, "HSE06": 17, "PBEsol": 7}}}, "classical_rates_with_an_assumed_prefactor_of_1e13_per_s": {"at_400_°C": "A method's barrier is under 3 kT, so such a rate doesn't apply."}}, "agreement_of_the_methods": "Each of the defect's volumes and slopes has 3 methods. Of the 12 that aren't close to zero, they differ on the sign of 1 (the uniaxial slope for the barrier on [1 1 0]), and their range is a median 26% of the largest size.", "series_in_r²SCAN": {"hydrostatic_pressure": {"volume_change_%": [-1.5, 0.0, 1.5], "pressure_GPa": [1.99, 0.0, -1.85], "lowest_form": {"change_in_formation_energy_meV": [242, 0, -259], "mean_distance_from_Ar_to_its_2_nearest_O_Å": [2.681, 2.7, 2.719]}, "saddle": {"change_in_formation_energy_meV": [62, 0, -90], "mean_distance_from_Ar_to_its_2_nearest_Cu_Å": [2.428, 2.42, 2.415]}, "barrier_eV": [null, 0.093, 0.261], "notes": ["Where the barrier is null for no other reason, the saddle's structure has come level with the lowest form or below it, so the hop has changed."]}, "biaxial_strain_on_(0 0 1)_unless_another_is_named": {"strain_%": [-2.0, -1.0, 0.0, 1.0, 2.0], "stress_GPa": [-0.95, -0.48, 0.0, 0.48, 0.97], "volume_change_per_unit_strain": 0.25, "lowest_form": {"plane": ["(1 0 0)", "(1 0 0)", null, "(0 0 1)", "(0 0 1)"], "change_in_formation_energy_meV": [88, 41, 0, -48, -97], "mean_distance_from_Ar_to_its_2_nearest_O_Å": [2.701, 2.7, 2.7, 2.705, 2.713]}, "saddle": {"plane": [null, null, null, "(0 1 0)", "(0 1 0)"], "change_in_formation_energy_meV": [null, null, 0, -87, -172], "mean_distance_from_Ar_to_its_2_nearest_Cu_Å": [null, null, 2.42, 2.43, 2.44]}, "barrier_eV": [null, null, 0.093, 0.053, 0.018]}, "uniaxial_stress_along_[1 1 0]_unless_another_is_named": {"strain_%": [-1.0, 0.0, 1.0], "stress_GPa": [-0.2, 0.0, 0.2], "volume_change_per_unit_strain": 0.05, "lowest_form": {"direction": ["[0 1 1]", null, "[0 1 -1]"], "change_in_formation_energy_meV": [-11, 0, -27], "mean_distance_from_Ar_to_its_2_nearest_O_Å": [2.7, 2.7, 2.7]}, "saddle": {"direction": ["[1 0 1]", null, "[1 0 -1]"], "change_in_formation_energy_meV": [-37, 0, -72], "mean_distance_from_Ar_to_its_2_nearest_Cu_Å": [2.427, 2.42, 2.43]}, "barrier_eV": [0.066, 0.093, 0.048]}}, "run_times": ["r²SCAN relaxation and search for lower states of the perfect supercell, in the DFT code (120 atoms): 319 s on 8 vCPUs (AMD EPYC).", "r²SCAN relaxation and search for lower states, in the DFT code (121 atoms): 979 s on 8 vCPUs (Intel Xeon).", "r²SCAN relaxations and searches for lower states under strain of the perfect supercell, in the DFT code, 8 runs (120 atoms): 534 to 1,272 s each on 8 vCPUs (AMD EPYC, Intel Xeon).", "r²SCAN relaxations and searches for lower states under strain, in the DFT code (121 atoms): 4,595 s on 8 vCPUs (Intel Xeon).", "r²SCAN saddle search and search for lower states, in the DFT code (121 atoms): 1,173 s on 8 vCPUs (AMD EPYC).", "r²SCAN saddle searches and searches for lower states under strain, in the DFT code (121 atoms): 4,548 s on 8 vCPUs (Intel Xeon).", "HSE06 relaxation and search for lower states of the perfect supercell, in the DFT code (120 atoms): 37 s on one H200.", "HSE06 relaxation and search for lower states, in the DFT code (121 atoms): 41 s on one H100.", "HSE06 saddle search and search for lower states, in the DFT code (121 atoms): 39 s on one H100.", "PBEsol relaxation and search for lower states of the perfect supercell, in the DFT code (120 atoms): 108 s on 8 vCPUs (AMD EPYC).", "PBEsol relaxation and search for lower states, in the DFT code (121 atoms): 200 s on 8 vCPUs (AMD EPYC 9755).", "PBEsol saddle search and search for lower states, in the DFT code (121 atoms): 246 s on 8 vCPUs (Intel Xeon)."]}